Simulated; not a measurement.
{"material": "amorphous HfAl₂O₅", "defect": "N in place of O", "method": "These results are calculated by density functional theory, in the hybrid HSE06 unless a key names another functional. The film is modelled by 6 periodic cells, with no surface, which were chosen from 8 for a low energy and a wide gap. First the learned potential PET-MAD-S 1.6 quenched them from the melt at about 70 K/ps, with springs to keep hot anions from pairing. r²SCAN then aged each by keeping whichever of over 100 local disturbances lowered it, and r²SCAN+rVV10 relaxed it to zero stress. Plain r²SCAN then relaxed its atoms once more. Each site is a random O atom of a cell. The film only relaxes about the defect, and isn't melted or annealed with it, so an impurity that was there during growth may be bonded otherwise. Our plane-wave PAW DFT code relaxed each charge at fixed volume and spin, first in r²SCAN (500 eV) from distorted starts and from the neighbouring charges' structures, and then in HSE06 (450 eV) from the best of those, at the k-point (¼, ¼, ¼), with Γ too for the band edges. Spin–orbit coupling and zero-point motion are left out. Charged cells have Kumagai and Oba's correction, and vertical levels that of Gake et al., both in our own code, with the film's dielectric constants from perturbation theory in r²SCAN, at Γ in one to three of its cells.", "known_error": "In our tests, mostly on vacancies, H and main-group guests in oxides and nitrides, a site's thermodynamic level in HSE06 moved by 0.05 eV in VASP at the same structures (root mean square), by 0.2 in a cell four times as large, and by 0.2 with 60% more starts, which moved a mean of six sites by 0.1. Most hardly moved, and a few by 1 eV or more. Those starts moved HSE06's vertical levels by 0.4 eV, and formation energies in both HSE06 and r²SCAN by 0.2, apart from two sites in Si₃N₄. Where we compared them, HSE06's gaps of such cells lay from about 1.5 eV under measured ones (SiO₂ and AlN) to about 1 over (Nb₂O₅), so whether a level near an edge is in a real film's gap isn't settled.", "check_against_measurements": "In HSE06, eleven vertical levels in amorphous oxides were 0.9 eV from measured absorption, photoemission and detrapping energies (root mean square), which misses our bar of 0.6, though an absorption also has the attraction that these leave out. The error in a change was 1.2 eV, against 2.1 for predicting none. HSE06's thermodynamic levels in two silicate glasses failed against redox potentials in melts: under 80% of pairs were in order, and changes were worse than predicting none. A melt compensates each charge and these cells don't, and the errors follow the defect's charge, by about 1 eV for each unit.", "definitions": "A level is the Fermi level at which two relaxed charges are equal in energy, whatever barrier lies between them. A vertical level keeps the atoms of its first charge, and has no attraction between electron and hole. Each method's edges are its own highest filled and lowest empty levels of the same cell with nothing added. They can be tail states, and they and the film's own traps can lie on the miscoordinated atoms that a fast quench leaves. U is the level at which a charge gains an electron less that at which it loses one. It is given only at sites where every carrier is on or beside the defect, so its mean needn't be the difference of the mean levels. A carrier counts as spread if under about half of it lies in a sphere of 15 atoms' volume. So small a cell can't hold a shallow, hydrogen-like state. A state with no unpaired electron is spin-restricted. Each method has its own state of each charge, which is the lowest that it found, except that one with a spread carrier has to be 0.7 eV lower to count, and one with a carrier trapped elsewhere 0.5 eV. Charges that weren't tried can be lower, as the film itself can trap further carriers. A bond is any contact within 0.45 Å of the covalent radii's sum that no third atom bridges at over 80°. Formation energies have the Fermi level at the method's own valence edge, and exchange atoms with N₂ molecules and O₂ molecules. They leave out what the glass itself gained, where undoing the defect shows a gain. An atom's spin or share is that in its Voronoi cell.", "charges_tried": ["+1", "0", "−1"], "site": "4 of 6", "place_angstrom": [9.22, 3.45, 2.39], "bonds_of_the_O_that_was_there_in_r2scan": "Al at 1.71, Hf at 2.07, Hf at 2.08 Å", "the_host_cells_atoms_by_number_of_bonds_in_r2scan": {"Al": {"4": 11, "5": 14, "6": 3}, "Hf": {"5": 1, "6": 5, "7": 7, "8": 1}, "O": {"3": 56, "4": 14}}, "structure_before_relaxing_made_from_the_r2scan_host": {"lattice_angstrom": [[10.934, -0.14, -0.253], [-0.141, 10.723, 0.307], [-0.256, 0.307, 10.741]], "positions_angstrom": {"Al1": [0.9, 2.64, 5.91], "Al2": [6.84, 1.38, 4.79], "Al3": [3.0, 7.56, 7.32], "Al4": [10.13, 5.94, 3.9], "Al5": [8.46, 6.09, 8.1], "Al6": [3.9, 10.09, 0.85], "Al7": [1.89, 6.0, 2.63], "Al8": [7.35, 5.9, 5.12], "Al9": [3.39, 3.3, 1.44], "Al10": [8.33, 7.01, 1.86], "Al11": [2.04, 9.38, 3.43], "Al12": [5.08, 3.22, 9.23], "Al13": [4.95, 5.26, 10.71], "Al14": [5.94, 6.22, 2.27], "Al15": [8.97, 0.22, 1.01], "Al16": [9.82, 8.04, 5.86], "Al17": [10.55, 1.04, 7.69], "Al18": [1.89, 9.73, 9.58], "Al19": [10.2, 8.96, 8.16], "Al20": [4.28, 7.53, 0.59], "Al21": [4.8, 0.83, 2.6], "Al22": [3.01, 4.69, 5.43], "Al23": [5.06, 3.91, 3.64], "Al24": [5.84, 6.25, 7.98], "Al25": [6.7, 0.94, -0.03], "Al26": [0.56, 5.75, 6.93], "Al27": [4.24, 2.04, 6.36], "Al28": [8.37, 3.32, 3.87], "Hf29": [4.0, 7.22, 4.4], "Hf30": [5.2, 9.39, 6.72], "Hf31": [0.33, 3.38, 2.32], "Hf32": [2.12, 2.41, 9.11], "Hf33": [7.44, 0.82, 7.65], "Hf34": [1.56, 6.05, 10.22], "Hf35": [10.25, 0.5, 3.95], "Hf36": [8.27, 3.82, 0.59], "Hf37": [10.69, 8.16, 0.79], "Hf38": [6.69, 8.68, 10.14], "Hf39": [0.94, 0.61, 0.81], "Hf40": [10.09, 3.58, 8.93], "Hf41": [7.44, 9.19, 4.22], "Hf42": [1.86, 10.45, 6.56], "O43": [3.47, 10.21, 2.67], "O44": [1.66, 6.58, 8.1], "O45": [9.22, 10.41, 8.23], "O46": [0.13, 1.85, 9.86], "O47": [1.21, 11.11, 8.51], "O48": [4.93, 4.64, 1.82], "O49": [6.63, 3.05, 3.89], "O50": [6.11, 0.31, 3.58], "O51": [8.25, 7.4, 5.01], "O52": [1.39, 4.44, 6.02], "O53": [7.1, 5.65, 6.84], "O54": [1.16, 10.37, 4.58], "O55": [1.91, 2.19, 1.54], "O56": [6.97, 10.4, 6.09], "O57": [7.01, 7.81, 2.64], "O58": [2.44, 1.8, 5.98], "O59": [3.19, 5.27, 3.77], "O60": [5.22, 0.73, 0.87], "O61": [6.11, 3.84, 10.69], "O62": [10.06, 10.07, 0.39], "O63": [6.19, 1.78, 9.06], "O64": [8.75, 7.68, 0.3], "O65": [9.27, 7.61, 7.56], "O66": [0.29, 8.8, 9.83], "O67": [1.02, 6.71, 1.07], "O68": [3.43, 6.35, 10.47], "O69": [-0.01, 1.0, 6.14], "O70": [8.74, 4.92, 4.53], "O71": [2.76, 9.15, 8.17], "O72": [6.19, 1.91, 6.39], "O73": [0.29, 9.06, 6.97], "O74": [4.41, 7.23, 2.35], "O75": [7.53, 10.19, 0.2], "O76": [0.53, 2.8, 7.7], "O77": [6.3, 9.81, 8.47], "O78": [2.5, 0.6, 10.35], "O79": [4.18, 0.24, 6.24], "O80": [8.42, 4.79, 9.39], "O81": [3.49, 6.19, 6.14], "O82": [5.21, 9.02, 0.2], "O83": [3.61, 3.36, 10.44], "O84": [7.11, 7.07, 8.9], "O85": [5.04, 4.98, 8.83], "O86": [10.49, 1.15, 1.88], "O87": [10.36, 3.62, 0.23], "O88": [-0.1, 6.77, 5.61], "O89": [3.15, 8.67, 5.77], "O90": [0.32, 2.59, 4.22], "O91": [8.98, 2.14, 7.96], "O92": [8.61, 1.71, 4.59], "O93": [10.08, 5.15, 7.61], "O94": [7.62, 5.42, 1.79], "O95": [0.99, 9.52, 2.05], "O96": [8.11, 1.76, 0.65], "O97": [5.64, 8.34, 5.02], "O98": [4.2, 2.47, 2.83], "O99": [4.32, 3.54, 5.32], "O100": [2.15, 4.62, 1.44], "O101": [9.31, 9.54, 5.07], "O102": [4.77, 7.62, 7.74], "O103": [9.88, 7.18, 2.62], "O104": [5.92, 6.62, 0.36], "O105": [5.86, 5.68, 4.08], "O106": [2.15, 7.62, 3.52], "O107": [1.23, 4.25, 9.55], "O108": [3.85, 2.57, 8.04], "O109": [8.52, 10.3, 2.91], "O110": [0.46, 5.19, 3.32], "O111": [2.63, 8.92, 11.02], "N112": [9.22, 3.45, 2.39]}}, "gap_in_hse06_ev": 5.54, "gap_in_r2scan_ev": 4.41, "levels": [{"charges": "+1/0", "above_valence_edge_in_hse06_ev": 1.39, "below_conduction_edge_in_hse06_ev": 4.14, "above_valence_edge_in_r2scan_ev": 0.35}, {"charges": "0/−1", "above_valence_edge_in_hse06_ev": 2.61, "below_conduction_edge_in_hse06_ev": 2.92, "above_valence_edge_in_r2scan_ev": 1.83}], "vertical_levels": [{"from_charge": "0", "to_charge": "+1", "above_valence_edge_in_hse06_ev": -0.17, "below_conduction_edge_in_hse06_ev": 5.71, "notes_on_hse06": ["Here it lies within the valence band."]}, {"from_charge": "0", "to_charge": "−1", "above_valence_edge_in_hse06_ev": 4.08, "below_conduction_edge_in_hse06_ev": 1.45}, {"from_charge": "−1", "to_charge": "0", "above_valence_edge_in_hse06_ev": 1.13, "below_conduction_edge_in_hse06_ev": 4.41}], "u_by_charge_in_hse06_ev": {"0": 1.22}, "states_in_hse06": [{"charge": "+1", "unpaired_electrons": 0, "carriers": "on or beside the defect", "lowest_of_the_charges_tried_at_fermi_levels": "below 1.39 eV", "formation_energy_in_hse06_ev": 4.09, "formation_energy_in_r2scan_ev": 5.07, "correction_included_in_hse06_ev": 0.14, "bonds_of_the_added_N": "O at 1.52, Al at 1.82, Hf at 2.09, Hf at 2.30 Å", "new_bonds_between_anions": ["O94–N112 at 1.52 Å"], "other_minima": [{"uncorrected_energy_over_this_in_hse06_ev": 0.44, "unpaired_electrons": 2}], "unpaired_electrons_tried_in_either_method": [0, 2], "starts": {"HSE06": 2, "r²SCAN": 10}, "largest_force_ev_per_angstrom": 0.01, "relaxed_positions_of_atoms_that_moved_over_0.15_angstrom": {"Al9": [3.29, 3.16, 1.4], "Al10": [8.44, 6.89, 1.87], "Al14": [5.84, 6.32, 2.4], "Hf36": [8.26, 3.61, 0.35], "O48": [5.09, 4.71, 1.91], "O57": [7.12, 7.57, 2.72], "O80": [8.4, 4.69, 9.25], "O87": [10.36, 3.47, 0.13], "O94": [8.27, 5.09, 1.81], "O104": [6.09, 6.56, 0.52], "N112": [8.99, 3.84, 2.29]}}, {"charge": "0", "unpaired_electrons": 1, "carriers": "on or beside the defect", "lowest_of_the_charges_tried_at_fermi_levels": "above 1.39 eV and below 2.61 eV", "formation_energy_in_hse06_ev": 5.48, "formation_energy_in_r2scan_ev": 5.42, "bonds_of_the_added_N": "Al at 1.78, Hf at 2.11, Hf at 2.13 Å", "atoms_with_most_spin": [{"atom": "N112", "spin": 0.83}], "unpaired_electrons_tried_in_either_method": [1], "starts": {"HSE06": 1, "r²SCAN": 12}, "largest_force_ev_per_angstrom": 0.012}, {"charge": "−1", "unpaired_electrons": 0, "lowest_of_the_charges_tried_at_fermi_levels": "above 2.61 eV", "formation_energy_in_hse06_ev": 8.09, "formation_energy_in_r2scan_ev": 7.25, "correction_included_in_hse06_ev": 0.14, "bonds_of_the_added_N": "Al at 1.75, Hf at 1.98, Hf at 2.02 Å", "unpaired_electrons_tried_in_either_method": [0], "starts": {"HSE06": 1, "r²SCAN": 7}, "largest_force_ev_per_angstrom": 0.027, "relaxed_positions_of_atoms_that_moved_over_0.15_angstrom": {"N112": [9.27, 3.6, 2.41]}}]}